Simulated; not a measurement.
{"formula": "KBaRhO3", "space_group": "C2/m", "property": "magnetocrystalline anisotropy and orbital moments", "method": {"name": "r²SCAN with spin–orbit coupling, in the projected form, by second variation, and then self-consistently, without the spins' canting", "program": "dft", "known_error": "Our tests hardly cover such a crystal, and so don't give its error. r²SCAN has no unique form for spins that can tilt. On 60 random magnets with small cells, in the DFT code but with older PAW data and coarser k-meshes, the spin–orbit part in its multicollinear form, which we trust less, differed from the projected form's by a median of 21%, and had the other sign for 6."}, "notes": ["With 4d and 5d ions we have set three insulators against measurements, whose sizes are uncertain by a factor of two or three. For SrRu₂O₆ and NaOsO₃ r²SCAN gave the measured easy axis, but a smaller size, by up to about five times, or fifteen with canting left out. For (NH₄)₂ReF₆, with rubidium standing in for its ammonium, it gave about twice the size that a powder's susceptibility suggests, and the other sign.", "The anisotropy is for 0 K, and includes the dipolar energy. We haven't tested the orbital moments against measurements.", "An element's sites are numbered as they come in the structure.", "The remaining notes are on the crystal's structure and ground state.", "r²SCAN can choose the wrong magnetic order, or give one to a crystal that really has none."], "caution": "Some of these results are doubtful; see the notes after them.", "values": {"anisotropy_constant_MJ_per_m3": 1.67, "anisotropy_energy_meV_per_magnetic_atom": 1.1, "easy_axis": "[0 1 0.01]", "hard_axis": "[1 −0.01 0.53]", "direction_is_clear_of_the_known_error": null, "orbital_moments_μB": {"spins along [0 1 0.01]": {"Rh": 0.165, "O2": 0.005, "O3": 0.006}, "spins along [0 −0.02 1]": {"Rh": 0.027, "O2": 0.011, "O3": 0.013}}}, "structure": {"cell": {"a": 13.8, "b": 4.073, "c": 7.832, "beta": 107.51}, "sites": [["K", "4i", 0.1413, 0, 0.0684], ["Ba", "4i", 0.1477, 0, 0.584], ["Rh", "4i", 0.4971, 0, 0.7485], ["O", "4i", 0.0036, 0, 0.2773], ["O", "4i", 0.3527, 0, 0.6631], ["O", "4i", 0.3599, 0, 0.1845]], "relaxed_in": "r²SCAN", "starting_structure": "a calculated one from the Alexandria database"}, "ground_state": {"method": "r²SCAN", "program": "dft", "energy_above_hull_meV_per_atom": 27, "magnetic_order": "antiferromagnetic"}, "notes_on_the_results": {"notes": ["In the calculated order, spins are opposed in all of the Rh–Rh pairs at 3.92 Å and in all at 4.07 Å. The real crystal's pattern can be another.", "These values may be far off, even in sign, since it is an insulator whose Rh has 4 of one spin's d orbitals, and 2 of the other's, over 80% full.", "Spin–orbit coupling is added to the collinear state by second variation, and then self-consistently. In r²SCAN the spin moments within atomic spheres are Rh ±0.98, O2 ±0.25, O3 ±0.31 μB. The magnetic atoms are taken to be those of Rh. Without spin–orbit coupling, and on a rough k-mesh, the gap is about 0.5 eV. With the coupling, the narrowest in the self-consistent runs is 0.48 eV.", "The easiest direction comes out as [0 1 0.01]. Spins along [0 −0.02 1] cost 1.09 meV per magnetic atom more, and along [1 −0.01 0.53], the hardest, 5.81. The barrier between the first two is K = 1.67 MJ/m³. The order has less symmetry than the crystal, and this is for the domain whose spins are reversed by the shortest step along [110] and kept by that along [1 −1 0].", "In meV per magnetic atom, the energy along [0 −0.02 1] less that along [0 1 0.01] is made of +1.09 from spin–orbit coupling in second variation, +0.00 from making it self-consistent and +0.00 from the dipolar fields between the atoms (without a sample's shape). Half the change in each element's spin–orbit energy is K +0.00, Ba +0.01, Rh +1.16, O +0.01. That splits what two elements cause together equally between them, and would add up to the first part if second order were exact.", "Orbital moments are means over a site's atoms, projected on orthogonalised (Löwdin) atomic orbitals, in second variation, and positive where parallel to the atom's spin.", "The dipolar part is summed over the spin density of the run without spin–orbit coupling. It leaves out each atom's field on itself, taking an atom to be all the points that lie nearest to it.", "In its projected form, r²SCAN sees the spin density only along the direction that is being tested, so a tilt of the spins away from that direction has no exchange field. Symmetry lets the spins cant when they lie along some of these directions. The projected form leaves out the energy of that canting, which can exceed the whole anisotropy, and reverse its sign. Second variation in the multicollinear form, which includes canting but can also give an ion a false anisotropy, above all one of spin ½, would make the whole energy along [0 −0.02 1] less that along [0 1 0.01] −0.33 meV per magnetic atom, in place of +1.09, and [0 0.11 1] the easiest direction.", "The finest k-mesh has 288 points, with a smearing of 0.05 eV. The directions are compared by their free energies at that smearing. The PAW data and the cutoff, of 594 eV, are the defaults of the DFT code.", "The remaining notes are on the crystal's structure and ground state.", "Against the structure on which the magnetic orders were first compared, the lowest one's relaxation strains the crystal by up to 1.8% and shifts atoms by up to 0.11 Å.", "Without a U, the gap in r²SCAN of a compound with moments on an open d shell can be several times too narrow.", "The ground state leaves out spin–orbit coupling, which is strong on Rh, and can change or remove the moments, and with them the order and any gap."]}, "run_times": {"this_property": ["r²SCAN single point (24 atoms, 36 k-points, spin-polarised): 10 s on 16 vCPUs (Intel Xeon).", "NumPy and SciPy, dipolar sum over the spin density: 6 s on 16 vCPUs (Intel Xeon).", "r²SCAN single point with force-theorem magnetic anisotropy, continued from the converged state (24 atoms, 36 k-points, 288-point k-mesh for the non-self-consistent bands, spin-polarised): 3.1 min on 16 vCPUs (Intel Xeon).", "r²SCAN+SOC single point, 6 runs (24 atoms, 288 k-points, non-collinear): 3.9 to 6.2 min each on 16 vCPUs (Intel Xeon), summing to 27 min.", "r²SCAN single point with force-theorem magnetic anisotropy (24 atoms, 36 k-points, 288-point k-mesh for the non-self-consistent bands, spin-polarised): 3.4 min on 16 vCPUs (Intel Xeon).", "Together these used 9.0 vCPU-hours."]}}